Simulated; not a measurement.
{"subject": "Segregation of Cu in place of Si to the (211) twin boundary of MoSi2 (C11b)", "series": ["Guests in place of Si at the (211) twin boundary of MoSi2 (C11b), in which the guest changes", "Cu in place of Si at the grain boundaries of MoSi2 (C11b), in which the boundary changes"], "method": "Plane-wave PAW r²SCAN, at a cutoff of 450 eV, with no spin–orbit coupling, zero-point energy or entropy. The periodic cell has 162 sites and one guest for every 0.85 nm² of the boundary, 8.4 Å from its images. Its size is fixed, and its second boundary, whose atoms are held, is 12.9 Å away. The learned potential PET-MAD proposed forms at the boundary from 46 starts. r²SCAN relaxed 6 of those forms, mostly the likeliest to be lowest. The perfect crystal, in a cell of 81 sites, was searched likewise. Throughout, the perfect crystal included, the guest replaces one Si atom. It may prefer another sort of site, which isn't compared here. A guest beside a vacancy wasn't tried, and a large one may lie lower there. Relaxations ran to 0.015 eV/Å, looser than the program's default, on 4 k-points with a Gaussian smearing of 0.25 eV. Each energy is a single point on 27 k-points, at a smearing of 0.15 eV, with a search for lower electronic states, extrapolated to no smearing. In those the program solves a few k-points and interpolates to the rest, which isn't its default, and the search's trials take a coarser mesh. The other cells' meshes are about as dense. The other methods are such single points on r²SCAN's lowest structures, scaled to their own volume of MoSi2: PBEsol (360 eV, lengths × 0.9978) and RPBE (360 eV, lengths × 1.0101). Neighbours are an element's atoms up to 1.25 times as far as its nearest. A segregation energy is a form's energy less that of the guest's lowest form in the perfect crystal, so a negative one means that the boundary binds it. The perfect crystal's lowest form was also relaxed in r²SCAN in a cell of 432 sites. That changes its lowest energy by -0.34 eV in r²SCAN, -0.26 eV in PBEsol and -0.27 eV in RPBE, and the segregation energies count from there. Whether the guest would dissolve or precipitate isn't tested.", "known_errors": "In our tests on 6 cases in conducting compounds, twice the area moved the lowest segregation energy by 0.03 eV on average (3% of the mean size, and at most 0.05 eV), and the change in the work of separation by 0.02 eV on average (2% of the mean size, and at most 0.03 eV). Harder searches on other potentials found a form over 0.05 eV lower, in the bulk or at the boundary, in 1 of 20 random cases, and on the faces in 1 of 20. The wider cells were of NiAl, RuAl and TiN, the searches were in those, ZrN and TaN, and neither had a silicide or an antisite. In MoSi2 and WSi2 a defect's energy can converge slowly with the cell's size. So a weak binding's sign may differ at a lower coverage. ", "lab_check": "Too few measurements could be compared to pass or fail our segregation energies in conducting compounds. Against the only one, a loosely measured free energy in NiAl, r²SCAN bound the guest too strongly, by 438% of the measured size.", "clean_boundary": {"method": "r²SCAN", "crystal": "C11b", "disorientation_deg": 42.11, "energy_J_m2": 1.551, "excess_volume_A": 0.22, "work_of_separation_J_m2": 3.24, "roomiest_hole_radius_A": 2.23, "roomiest_hole_radius_in_the_bulk_A": 1.73, "repeat_in_coincidence_cells": 1, "found_by": "A search of 886 trials on interatomic potentials, ranked by the learned PET-MAD, varied the grains' slide, the boundary's number of atoms and its repeat, at the crystal's composition. r²SCAN relaxed the lowest candidates, and this is the lowest of those that ended soundly, or the simplest that ties with it."}, "in_the_perfect_crystal": [{"form": "in place of Si", "r²SCAN": {"site_without_the_guest": {"neighbours": "9 Si at a mean 2.88 Å and 5 Mo at a mean 2.60 Å", "Voronoi_volume_A3": 13.4}, "guest_to_neighbours_A": {"Si": [2.51, 2.51, 2.51, 2.51, 2.53], "Mo": [2.65, 2.7, 2.7, 2.7, 2.7]}, "guest_Voronoi_volume_A3": 13.1, "largest_move_of_the_host_A": 0.1, "guest_Bader_charge_e": -0.18}}], "at_the_boundary": [{"form": "in place of Si, on the plane (the roomiest site)", "such_places_per_nm2": 3.51, "r²SCAN": {"site_without_the_guest": {"neighbours": "5 Si at a mean 2.67 Å and 6 Mo at a mean 2.85 Å", "Voronoi_volume_A3": 15.3}, "guest_to_neighbours_A": {"Si": [2.41, 2.62, 2.62, 2.66, 2.66], "Mo": [2.74, 2.74, 2.76, 2.83, 3.22, 3.23]}, "guest_Voronoi_volume_A3": 15.1, "largest_move_of_the_host_A": 0.11, "guest_Bader_charge_e": -0.03, "segregation_energy_eV": -0.71}}, {"form": "off its site, on the plane, with one Si site (the tightest) left empty 1.7 Å away", "such_places_per_nm2": 3.51, "r²SCAN": {"site_without_the_guest": {"neighbours": "5 Si at a mean 2.58 Å and 4 Mo at a mean 2.48 Å", "Voronoi_volume_A3": 13.2}, "guest_off_that_site_A": 1.69, "guest_to_neighbours_A": {"Si": [2.24, 2.24, 2.27, 2.27], "Mo": [2.59, 2.72, 2.72, 2.82, 2.82]}, "guest_Voronoi_volume_A3": 13.1, "largest_move_of_the_host_A": 0.19, "guest_Bader_charge_e": -0.71, "segregation_energy_eV": -0.53}}, {"form": "in place of Si, 1.2 Å from the plane", "such_places_per_nm2": 7.03, "r²SCAN": {"site_without_the_guest": {"neighbours": "7 Si at a mean 2.73 Å and 4 Mo at a mean 2.59 Å", "Voronoi_volume_A3": 13.9}, "guest_to_neighbours_A": {"Si": [2.31, 2.49, 2.5, 2.5, 2.52], "Mo": [2.63, 2.67, 2.73, 2.75]}, "guest_Voronoi_volume_A3": 13.5, "largest_move_of_the_host_A": 0.22, "guest_Bader_charge_e": -0.23, "segregation_energy_eV": -0.5}}, {"form": "in place of Si, 2.0 Å from the plane", "such_places_per_nm2": 7.03, "r²SCAN": {"site_without_the_guest": {"neighbours": "5 Si at a mean 2.57 Å and 5 Mo at a mean 2.61 Å", "Voronoi_volume_A3": 13.3}, "guest_to_neighbours_A": {"Si": [2.27, 2.47, 2.5, 2.56, 2.59], "Mo": [2.66, 2.69, 2.69, 2.72, 2.75]}, "guest_Voronoi_volume_A3": 13.2, "largest_move_of_the_host_A": 0.13, "guest_Bader_charge_e": -0.27, "segregation_energy_eV": -0.29}}, {"form": "in place of Si, 2.5 Å from the plane", "such_places_per_nm2": 7.03, "r²SCAN": {"site_without_the_guest": {"neighbours": "8 Si at a mean 2.84 Å and 5 Mo at a mean 2.63 Å", "Voronoi_volume_A3": 13.9}, "guest_to_neighbours_A": {"Si": [2.49, 2.5, 2.55, 2.6, 2.61, 2.94], "Mo": [2.68, 2.68, 2.69, 2.76, 2.79]}, "guest_Voronoi_volume_A3": 13.7, "largest_move_of_the_host_A": 0.12, "guest_Bader_charge_e": -0.12, "segregation_energy_eV": -0.08}}, {"form": "in place of Si, 3.4 Å from the plane", "such_places_per_nm2": 7.03, "r²SCAN": {"site_without_the_guest": {"neighbours": "5 Si at a mean 2.58 Å and 5 Mo at a mean 2.60 Å", "Voronoi_volume_A3": 13.2}, "guest_to_neighbours_A": {"Si": [2.34, 2.48, 2.49, 2.5, 2.55], "Mo": [2.64, 2.68, 2.69, 2.69, 2.7]}, "guest_Voronoi_volume_A3": 12.8, "largest_move_of_the_host_A": 0.15, "guest_Bader_charge_e": -0.23, "segregation_energy_eV": 0.04}}], "lowest_form": {"segregation_energy_eV": {"r²SCAN": -0.71, "PBEsol": -0.61, "RPBE": -0.63}, "agreement": "The methods agree on the sign. In r²SCAN, PBEsol and RPBE the boundary binds the guest. They span 0.10 eV, or 14% of the largest."}, "cohesion": {"method": "The cell is parted at the weakest cut that was found for the clean boundary (others may be as weak) by 13 Å of vacuum, with a dipole correction, and relaxed. The change in the work of separation is the guest's energy on the faces less that in its lowest form at the boundary (Rice and Wang's measure), so a positive one strengthens it and a negative one embrittles it. This is ideal brittle parting, with no plasticity, and it matters only as far as the guest gathers there. r²SCAN relaxed 3 of the potential's forms on the faces.", "lab_check": "Too few measurements could be compared to pass or fail our changes to cohesion in conducting compounds. r²SCAN had the right sign for 0 of 2 guests that mechanical tests find to strengthen NiAl's boundaries, or for 2 of 2 with the guest left where the cut finds it. No other compound was checked.", "with_the_guest_in_its_lowest_form_on_or_just_under_either_face": {"form": "in place of Si, 0.7 Å beneath the outermost plane of a face that ends in Mo and Si, though open to the vacuum", "r²SCAN": {"site_without_the_guest": {"neighbours": "4 Si at a mean 2.55 Å and 4 Mo at a mean 2.60 Å"}, "guest_to_neighbours_A": {"Si": [2.44, 2.49, 2.5, 2.69], "Mo": [2.59, 2.69, 2.69, 2.82]}, "largest_move_of_the_host_A": 0.14, "guest_Bader_charge_e": -0.09, "change_in_work_function_eV": -0.07, "segregation_energy_eV": -0.41}, "change_in_work_of_separation_eV_per_guest": {"r²SCAN": 0.3, "PBEsol": 0.22, "RPBE": 0.23}, "at_this_coverage": {"r²SCAN": {"J_m2": 0.06, "percent_of_the_clean_work": 1.7}}, "agreement": "The methods agree on the sign. In r²SCAN, PBEsol and RPBE it raises the work of separation of the boundary. They span 0.08 eV, or 27% of the largest."}, "with_the_guest_left_where_that_cut_finds_it": "the same form"}, "structure": {"about": "The lowest form at the boundary, relaxed in r²SCAN, in Å, from the guest outwards. The boundary is normal to z.", "cell": [[9.307, 3.974, 0.0], [-2.864, 7.948, 0.0], [0.0, 0.0, 25.791]], "atoms": "Cu 0.00 0.00 0.00; Si 2.06 -1.24 0.00; Si -1.77 -1.51 1.22; Si -1.76 -1.51 -1.22; Si 0.29 2.35 1.21; Si 0.29 2.35 -1.22; Mo -1.94 1.05 1.62; Mo -1.94 1.05 -1.62; Mo 2.45 1.26 0.00; Mo 0.20 -2.83 0.00; Si 0.96 -1.78 2.40; Si 0.96 -1.78 -2.40; Mo 1.01 0.78 2.96; Mo 1.01 0.78 -2.96; Si -1.13 -0.60 3.42; Si -1.13 -0.60 -3.42; Si 3.16 -0.34 1.95; Si 3.16 -0.34 -1.96; Si -2.83 2.68 0.00; Si 2.10 3.93 0.00; Si -1.16 1.93 3.85; Si -1.16 1.93 -3.86; Si -4.01 -0.35 2.00; Mo -1.15 -3.19 2.95; Si -4.01 -0.34 -2.00; Mo -1.15 -3.19 -2.96; Si -2.15 -3.96 0.00; Si 3.11 2.18 2.43; Si 3.11 2.19 -2.43; Si -1.87 3.62 1.98; Si -1.87 3.62 -1.99; Mo 3.13 -2.96 1.55; Mo 3.13 -2.96 -1.55; Si 1.02 3.36 3.40; Si 1.02 3.36 -3.40; Mo -4.81 1.22 0.00; Si 4.36 2.71 0.00; Si 1.72 -0.89 4.82; Si 1.72 -0.89 -4.82; Mo -4.00 -2.95 1.56; Mo -4.00 -2.94 -1.57; Si -4.04 2.19 2.45; Si -4.04 2.19 -2.45; Si -3.30 -2.05 3.84; Si -3.30 -2.05 -3.85; Mo -3.31 0.52 4.36; Mo -3.31 0.53 -4.36; Si 5.34 -1.57 1.22; Si 5.34 -1.56 -1.23; Si -0.44 -2.31 5.25; Si -0.44 -2.31 -5.25; Si 1.71 1.66 5.24; Si 1.71 1.66 -5.25; Mo -0.44 0.26 5.76; Mo -0.44 0.26 -5.76; Mo 1.71 -3.44 4.34; Si 3.85 -2.05 3.83; Mo 1.71 -3.44 -4.34; Si 3.85 -2.05 -3.83; Mo 3.86 0.53 4.33; Mo 3.86 0.53 -4.33; Mo 3.15 4.76 2.95; Mo 3.15 4.76 -2.96; Si -3.27 -4.58 3.42; Si -3.27 -4.58 -3.42; Si -3.30 3.10 4.82; Si -3.29 3.10 -4.82; Si -2.58 -1.13 6.21; Si -2.58 -1.13 -6.21; Si -0.44 2.84 6.20; Si -0.44 2.84 -6.21; Si 3.87 3.09 4.82; Si 3.87 3.09 -4.82; Si -2.59 1.40 6.68; Si -2.59 1.40 -6.68; Mo -2.59 -3.71 5.76; Mo -2.59 -3.71 -5.76; Mo 1.71 4.24 5.75; Mo 1.71 4.24 -5.76; Mo 2.43 0.01 7.15; Mo 2.43 0.01 -7.15; Si 2.43 -2.57 6.67; Si 2.43 -2.57 -6.68; Si -5.46 1.66 5.25; Si -5.46 1.66 -5.25; Si 0.29 -1.39 7.64; Si 0.29 -1.39 -7.64; Si 4.57 -1.13 6.20; Si 4.57 -1.13 -6.21; Si 0.27 1.16 8.06; Si 0.27 1.16 -8.07; Mo 0.28 -3.97 7.15; Mo 0.28 -3.97 -7.15; Si 4.57 1.40 6.67; Si 4.57 1.40 -6.68; Si 2.43 2.59 7.64; Si 2.43 2.59 -7.64; Mo -4.73 0.01 7.15; Mo -4.73 0.01 -7.16; Si -1.88 -2.82 8.06; Si -1.88 -2.82 -8.07; Mo -1.87 -0.26 8.57; Mo -1.87 -0.26 -8.57; Mo 0.28 3.72 8.57; Mo 0.28 3.72 -8.57; Si -1.86 -5.36 7.64; Si -1.86 -5.36 -7.64; Si -1.86 2.32 9.04; Si -1.86 2.32 -9.05; Si 3.15 -1.65 9.04; Si 3.15 -1.65 -9.05; Si 2.42 5.13 8.06; Si 2.42 5.13 -8.06; Si 3.12 0.88 9.47; Si 0.97 -3.10 9.47; Si 3.12 0.88 -9.47; Si 0.97 -3.10 -9.47; Mo 0.98 -0.51 9.95; Mo 0.98 -0.51 -9.96; Si -4.01 -1.65 9.04; Si -4.01 -1.65 -9.05; Mo 5.29 -0.26 8.57; Mo 5.29 -0.26 -8.57; Si -4.04 0.88 9.47; Si -4.04 0.88 -9.47; Si -1.12 -1.92 10.45; Si -1.12 -1.92 -10.45; Si 1.03 2.06 10.44; Si 1.03 2.06 -10.45; Mo -1.16 -4.49 9.95; Si -1.15 0.62 10.90; Si -1.15 0.62 -10.91; Mo -1.16 -4.49 -9.96; Mo 3.13 3.46 9.95; Mo 3.13 3.46 -9.96; Mo -3.29 -0.76 11.33; Mo -3.29 -0.76 -11.33; Mo -1.14 3.22 11.33; Mo -1.14 3.22 -11.33; Si 1.00 4.59 10.90; Si 1.00 4.59 -10.91; Si -3.30 -3.36 10.90; Si -3.30 -3.36 -10.91; Si 1.68 -2.15 11.67; Si 1.68 -2.15 -11.67; Mo 3.87 -0.76 11.33; Mo 3.87 -0.76 -11.33; Si 6.04 -1.92 10.44; Si 6.04 -1.92 -10.45; Si -3.33 1.83 11.67; Si -3.33 1.83 -11.67; Si 3.83 1.83 11.67; Si 3.83 1.83 -11.67; Mo -0.36 -0.95 12.89; Si -0.17 1.55 12.89; Si 2.03 0.26 12.89; Si -2.32 -2.43 12.89; Mo 1.79 3.03 12.89; Si -0.12 -3.71 12.89; Si -5.13 0.26 12.89; Si 4.84 -2.43 12.89; Mo -2.51 -4.92 12.89"}, "run_times": ["relaxations with the learned potential PET-MAD, which propose the guest's sites, 3 runs (81 to 162 atoms): 48 to 317 s each on 16 vCPUs (AMD EPYC, Intel Xeon).", "r²SCAN relaxation, 16 runs (81 to 162 atoms): 49 to 648 s each on 8 vCPUs (AMD EPYC, Intel Xeon).", "r²SCAN single point, with a search for lower electronic states, in the DFT code, 4 runs (81 atoms): 231 to 803 s each on 8 vCPUs (AMD EPYC, Intel Xeon).", "PBEsol stresses of the perfect crystal, for its lattice, in the DFT code (3 atoms): 20 s on 16 vCPUs (AMD EPYC).", "PBEsol single point, with a search for lower electronic states, in the DFT code, 4 runs (81 atoms): 127 to 170 s each on 8 vCPUs (AMD EPYC).", "RPBE stresses of the perfect crystal, for its lattice, in the DFT code (3 atoms): 19 s on 16 vCPUs (AMD EPYC).", "RPBE single point, with a search for lower electronic states, in the DFT code, 4 runs (81 atoms): 97 to 159 s each on 8 vCPUs (AMD EPYC).", "r²SCAN single point, with a search for lower electronic states, in the DFT code, 2 runs (162 atoms): 27 to 47 s each on one H200.", "r²SCAN single point, with a search for lower electronic states, in the DFT code, 6 runs (162 atoms): 579 to 1,220 s each on 16 vCPUs (AMD EPYC, Intel Xeon).", "PBEsol single point, with a search for lower electronic states, in the DFT code, 4 runs (162 to 432 atoms): 19 to 31 s each on one H100.", "PBEsol single point, with a search for lower electronic states, in the DFT code, 2 runs (162 atoms): 451 to 637 s each on 16 vCPUs (Intel Xeon).", "RPBE single point, with a search for lower electronic states, in the DFT code, 4 runs (162 to 432 atoms): 18 to 33 s each on one H100.", "RPBE single point, with a search for lower electronic states, in the DFT code, 2 runs (162 atoms): 394 to 823 s each on 16 vCPUs (Intel Xeon).", "r²SCAN single point, with a search for lower electronic states, in the DFT code, 3 runs (162 to 432 atoms): 52 to 69 s each on one H100.", "rev-vdW-DF2 stresses of the perfect crystal, for its lattice, in the DFT code (3 atoms): 36 s on 16 vCPUs (Intel Xeon).", "rev-vdW-DF2 single point, with a search for lower electronic states, in the DFT code, 2 runs (81 atoms): 126 to 232 s each on 8 vCPUs (AMD EPYC, Intel Xeon).", "r²SCAN relaxation (432 atoms): 21 s on one H100.", "rev-vdW-DF2 single point, with a search for lower electronic states, in the DFT code, 2 runs (432 atoms): 23 to 35 s each on one H100."]}